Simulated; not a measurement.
{"series": "Rh adatoms at steps of Hf", "what_changes": "the step", "about": "These values are gathered from the members' own records, and the series may have further members that aren't given here. A pair of members is compared in the methods that have both. The methods disagree on it if two put it in opposite orders, each by more than any stated margin, and it's otherwise too close to tell if one is within that margin. Signs are counted likewise. A percentage is null where the mean size is within the margin. Agreement between methods doesn't show that they're right.", "quantities": [{"quantity": "barrier for hopping along the step's foot, in eV", "methods_and_checks": ["Plane-wave PAW in the DFT code. Sites and paths were searched on a learned potential that was corrected to each member's first method, and were converged in every semilocal one, while any hybrid's values are single points. The steps lie only four to six rows apart, and wider terraces weren't tried. That, the slab's thinness and its k-mesh can each move a small value by a large part of itself. A barrier for hopping is the highest saddle on the lowest route that was found from the adatom's lowest site to a copy of it, less that site's energy. Against 5 measured barriers along steps, r²SCAN+rVV10's median error is 35% (0.27 eV), and against 10 measured Ehrlich–Schwoebel barriers it is 0.15 eV (120% of their mean size), with 0.68 eV the worst. PBEsol's are 39% and 136%, and RPBE's 30% and 98%. Always guessing the median measured value would err by 18% and 0.05 eV (44%), so both miss our marks. It was noticed afterwards that one measured descent probably counts from a trap at the step's brink. Counted so, r²SCAN+rVV10's median error falls to 0.10 eV (85%), which still misses. Real steps have kinks, at which descent can be easier."], "members": [{"member": "a B step (with a triangular microfacet) of Hf(0001)", "note": "Its own record lists a doubt.", "r²SCAN+rVV10": 0.151, "RPBE": 0.115}, {"member": "an A step (with a square microfacet) of Hf(0001)", "note": "Its own record lists a doubt.", "r²SCAN+rVV10": 0.812, "RPBE": 0.715}], "agreement": {"margin": 0.02, "all methods": {"on_each_member's_sign": {"agree": 2, "disagree": 0}, "on_each_pair's_order": {"agree": 1, "disagree": 0}}}}, {"quantity": "Ehrlich–Schwoebel barrier, by a hop, in eV"}, {"quantity": "Ehrlich–Schwoebel barrier, by exchange, in eV"}, {"quantity": "energy at the step's foot, from the terrace, in eV", "methods_and_checks": ["Plane-wave PAW in the DFT code. Sites and paths were searched on a learned potential that was corrected to each member's first method, and were converged in every semilocal one, while any hybrid's values are single points. The steps lie only four to six rows apart, and wider terraces weren't tried. That, the slab's thinness and its k-mesh can each move a small value by a large part of itself. It is negative where the step's foot binds the adatom more strongly than the terrace does. It wasn't checked against measurements."], "members": [{"member": "a B step (with a triangular microfacet) of Hf(0001)", "note": "Its own record lists a doubt.", "r²SCAN+rVV10": -0.646, "RPBE": -0.391}, {"member": "an A step (with a square microfacet) of Hf(0001)", "note": "Its own record lists a doubt.", "r²SCAN+rVV10": -0.902, "RPBE": -0.59}], "agreement": {"margin": 0.02, "all methods": {"on_each_member's_sign": {"agree": 2, "disagree": 0}, "on_each_pair's_order": {"agree": 1, "disagree": 0}}}}, {"quantity": "adsorption energy at the step's foot, in eV", "methods_and_checks": ["Plane-wave PAW in the DFT code. Sites and paths were searched on a learned potential that was corrected to each member's first method, and were converged in every semilocal one, while any hybrid's values are single points. The steps lie only four to six rows apart, and wider terraces weren't tried. That, the slab's thinness and its k-mesh can each move a small value by a large part of itself. An adsorption energy is from the clean slab and the free atom, and is negative where the atom binds. Against 26 measured adsorption energies of metal atoms, nearly all on metals, r²SCAN+rVV10's median error is 26% (0.53 eV; always guessing the measured median gives 15%), and it binds too strongly in 21. That misses our mark of 10%."], "members": [{"member": "a B step (with a triangular microfacet) of Hf(0001)", "note": "Its own record lists a doubt.", "r²SCAN+rVV10": -7.346, "RPBE": -6.659}, {"member": "an A step (with a square microfacet) of Hf(0001)", "note": "Its own record lists a doubt.", "r²SCAN+rVV10": -7.606, "RPBE": -6.852}], "agreement": {"margin": 0.02, "all methods": {"on_each_member's_sign": {"agree": 2, "disagree": 0}, "on_each_pair's_order": {"agree": 1, "disagree": 0}}}}]}